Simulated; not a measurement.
{"formula": "K6FeBr8", "space_group": "I4/mmm", "property": "orbital make-up of the electronic states", "method": {"name": "r²SCAN+U+rVV10 (U = 2.5 eV on Fe), with Löwdin's projections of the states", "program": "our DFT code", "known_error": "In our tests on eleven compounds of Cr to Ni, VASP's U, which acts on other orbitals than our DFT code's, gave the d states 1 to 9 points more of the valence edge, in one made the lowest empty state another band's, and moved the d states' centre up by up to 0.4 eV and the anion's p down by up to 0.6 in the five where those were compared, while another choice of orbitals often changes a share by 10 to 60% of itself."}, "notes": ["Our DFT code projects the states on free atoms' orbitals, made orthogonal by Löwdin's method, and our own script averages over energy, so counts and shares are approximate.", "A shell's centre is the mean energy of the middle 80% of its filled states, over all its element's atoms, and its marks are the means around their 10% and 90% points. Its count includes its share of the bonds, so a formally empty shell has one too.", "Energies are from the valence-band top, and states are counted down to −12 eV, or −17 for K 3p and Br 4p. A shell may have gaps between its marks, so its centre is a mean and needn't be a level. Weight in a distant band can pull a mark far out, and the centre too.", "The U lowers the filled states of the shell that it acts on and raises the empty ones, so these figures depend on its size.", "The shares of the highest filled and the lowest empty state are means over any states that are degenerate with them. Those within 0.3 eV can differ, since a flatter band nearby can outweigh that state.", "The rest of the states lies in shells that aren't named, such as most elements' outer s, or in no orbital, as between the atoms. Most metals' empty p shells aren't projected on, so their neighbours' counts and shares take in part of that weight.", "These states are calculated without spin–orbit coupling, which would split Br 4p.", "The remaining notes are on the crystal's structure and ground state.", "In our tests on five chlorides and bromides, the gap in r²SCAN with a U was up to 1.5 eV too narrow.", "r²SCAN+U+rVV10 can choose the wrong magnetic order, or give one to a crystal that really has none.", "With a U, an order of the d orbitals can distort a crystal far more than it really does."], "caution": "The crystal's structure or ground state is in some doubt; see the notes after the results.", "values": {"filled_shells": {"K 3p": {"electrons_per_atom": 6.0, "centre_eV": -12.3, "lower_mark_eV": -12.4, "upper_mark_eV": -12.2}, "Fe 3d": {"electrons_per_atom": 6.2, "centre_eV": -3.47, "lower_mark_eV": -4.7, "upper_mark_eV": -0.2}, "Br 4p": {"electrons_per_atom": 5.7, "centre_eV": -1.47, "lower_mark_eV": -2.5, "upper_mark_eV": -0.8}}, "shares_within_0.3_eV_of_the_valence_band_top_percent": {"Fe 3d": 82, "Br 4p": 17, "the rest": 1}, "shares_within_0.3_eV_of_the_conduction_band_bottom_percent": {"Fe 3d": 93, "Br 4p": 4, "the rest": 3}, "shares_of_the_highest_filled_state_percent": {"Fe 3d": 80, "Br 4p": 20, "the rest": 1}, "shares_of_the_lowest_empty_state_percent": {"Fe 3d": 92, "Br 4p": 4, "the rest": 5}, "other_spins_edge_below_the_valence_band_top_eV": 0.39, "other_spins_edge_above_the_conduction_band_bottom_eV": 0.6, "top_and_bottom_have_opposite_spins": false}, "structure": {"cell": {"a": 9.111, "c": 12.896}, "sites": [["K", "4c", 0, 0.5, 0], ["K", "8f", 0.25, 0.25, 0.25], ["Fe", "2a", 0, 0, 0], ["Br", "4d", 0, 0.5, 0.25], ["Br", "4e", 0, 0, 0.2114], ["Br", "8h", 0.2086, 0.2086, 0]], "relaxed_in": "r²SCAN+U+rVV10 (U = 2.5 eV on Fe)", "starting_structure": "a calculated one, made by putting other elements into a structure from the Materials Project or the Crystallography Open Database and relaxing it with the learned potential PET-OMat"}, "ground_state": {"method": "r²SCAN+U+rVV10", "program": "our DFT code", "energy_above_hull_meV_per_atom": 30, "magnetic_order": "ferromagnetic", "kind_of_order_is_decided_in_this_method": false}, "notes_on_the_results": {"notes": ["The highest energy at which K 3p holds most of the states is −11.98 eV, and the next band begins 7.20 eV above that.", "The remaining notes are on the crystal's structure and ground state.", "The crystal's structure is within 0.1 Å of space group Fm-3m.", "The crystal's relaxation began in space group Fm-3m with 15 atoms in the primitive cell, and didn't keep that symmetry.", "The magnetic order is undecided, since the lowest states are too close to rank with confidence. The spins lie 9.1 Å or more apart and hardly couple, so they would be paramagnetic at all but the lowest temperatures.", "The gap depends on the order: in r²SCAN+U+rVV10 and on the same k-points, another state, with opposed spins and no net moment, has a gap that is 0.05 eV wider.", "The electrons with a U may settle in several states, and this is the lowest that a search found in this cell."]}, "run_times": {"this_property": ["Our DFT code, r²SCAN+U+rVV10 single point with density of states (15 atoms, 4×4×4 k-mesh, 9×9×9 k-mesh for the density of states, spin-polarised): 2.2 min on 16 vCPUs (Intel Xeon)."]}}